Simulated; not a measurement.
{"formula": "Sm2Ru3Sn5", "space_group": "I-43m", "property": "magnetic moments under pressure", "method": {"name": "r²SCAN, from cells of slightly less and more volume with the shape and atoms relaxed, at 0 K", "program": "our DFT code", "known_error": "In our tests of r²SCAN on three strongly magnetic metals, the net moment's fall with pressure was within 12% of the measured one in two of them, but three times too small in YFe₂, and in 29 crystals whose d ln m/d ln V was 1 or more, another meta-GGA found no magnetic order in half, and typically differed by a factor of two in the rest; none of those tests used our PAW files with 4f in the core."}, "notes": ["The values leave out spin–orbit coupling.", "The remaining notes are on the crystal's structure and ground state.", "Sm is calculated as trivalent, with its 4f electrons held in the core, so their moment and levels are left out. Its PAW file is pslibrary's, regenerated with an added f projector that was set by agreement with VASP.", "The ground state's values with spin–orbit coupling are our DFT code's without it, plus the changes that VASP finds in r²SCAN, since our DFT code can't add it with our PAW files that hold 4f electrons in the core."], "caution": "The crystal's structure or ground state is in some doubt; see the notes after the results.", "values": {"log_moment_slope_with_log_volume": null, "hydrostatic_bulk_modulus_GPa": 116}, "structure": {"cell": {"a": 9.502}, "sites": [["Sm", "8c", 0.1999, 0.1999, 0.1999], ["Ru", "12e", 0.3497, 0, 0], ["Sn", "8c", 0.3841, 0.3841, 0.3841], ["Sn", "12d", 0.25, 0.5, 0]], "relaxed_in": "r²SCAN", "starting_structure": "a calculated one from the Open Quantum Materials Database"}, "ground_state": {"method": "r²SCAN", "program": "our DFT code", "energy_above_hull_meV_per_atom": 7, "magnetic_order_without_4f_moments": "ferromagnetic", "kind_of_order_is_decided_in_this_method": false}, "notes_on_the_results": {"notes": ["With 2% less and more volume (steps of 0.02 in ln V), and the shape and atoms relaxed, in the same magnetic order, the pressure changes by +2.43 and −2.21 GPa, which is a bulk modulus of 116 GPa.", "The moments are too weak for a slope, at 0.042 μB per atom. From the squeezed cell to the stretched one, the integral of the spin density's size is 0.039, 0.042 and 0.045 μB per atom.", "The remaining notes are on the crystal's structure and ground state.", "Learned potentials relaxed some other structures of this formula and put them higher, and DFT didn't calculate them, so one may still be lower.", "The magnetic order is undecided, since the lowest states are too close to rank with confidence. DFT often gives a metal weak moments, outside its 4f shells, that the real one lacks, so this one's may not be real. In the real crystal, ordered 4f spins can induce such weak moments, and set their order."]}, "run_times": {"this_property": ["Our DFT code, r²SCAN relaxation in a fixed cell, 3 runs (20 atoms, 6×6×6 k-mesh, spin-polarised): from 44 s (2 steps) to 76 s (4 steps) on 16 vCPUs (AMD EPYC), summing to 3.1 min."]}}